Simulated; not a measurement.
{"title": "On bare CuO(111), one Cu atom takes 1 acnac", "sort": "removal by an acid", "process": "A model of a step in thermal atomic layer etching. Materials and reagents are varied systematically, so this pair needn't be a known or workable etch.", "surface": "bare CuO(111). The reacting atom is one of the top Cu atoms, chosen for its low coordination. It starts with 3 O as neighbours.", "notation": "Each energy is that of its equation's right side less the left, so it's negative where energy is released. What isn't in square brackets is a gas. acnac is 4-iminopent-2-en-2-olate.", "series": [{"series": "On oxides, a metal atom takes 1 acnac", "what_changes": "the surface", "here": "bare CuO(111)"}, {"series": "On bare CuO(111), one Cu atom takes 1 of an anionic ligand", "what_changes": "the ligand", "here": "acnac"}, {"series": "On bare CuO(111), one Cu atom takes one acnac after another", "what_changes": "their number", "here": 1}], "method": {"slab": "The slab was cut from the crystal, at r²SCAN+rVV10's lattice, as a stoichiometric and nonpolar one whose ending the learned potential PET-MAD chose. Both its sides were relaxed in r²SCAN+rVV10 before its lowest atoms were held. Its ions start in high spin, in an antiferromagnetic order. The searches for lower electronic states keep that order, and no Hubbard U is used. For this record DFT relaxed all but the 32 held atoms of the slab's 128 (Cu₆₄O₆₄), in a periodic cell of 11.49 by 12.90 Å at 111° (1.39 nm²) that is 27.5 Å high.", "dft": "Plane-wave PAW DFT in our DFT code, with a cutoff of 570 eV (around which the plane waves fade out), a 2×2 mesh of k-points shifted from Γ by 0.5 and 0.5 of a step, Gaussian smearing of 0.02 eV and a dipole correction. Each gas is one molecule in a box, at the same cutoff. Structures were converged on r²SCAN+rVV10's own forces, to 0.03 eV/Å unless a doubt says otherwise, by our optimiser, in which a learned potential only chooses the next point. Each energy is then a single point with a search for lower electronic states, magnetic ones included. The values in HSE06-D3(BJ), rev-vdW-DF2 and RPBE are such single points on r²SCAN+rVV10's structures, and not those methods' own minima or saddles. RPBE has no dispersion term, so can put a state that dispersion binds, as it does a large adsorbed molecule, far too high.", "search": "Each changed surface was searched with the potential PET-MAD-S 1.6, learned from r²SCAN without spin, with D3(BJ) added, in 432 relaxations from random starts, short hot dynamics, ligands placed anew, hops of anions and hops of protons. The lowest forms were then annealed and ranked again by a second learned potential, for further starts. Only forms in which every ligand is whole and bonded to the reacting atom, and no other metal atom has moved by over 1.6 Å, were counted. Those counts include a deeper search, from new starts and with more moves of anions, for the surface with 1 acnac on its Cu atom and 1 H on its O atoms. Molecules' shapes and spins were searched with the learned potential OrbMol-v2. DFT relaxed the lowest one or few of each, and its own lowest is given. A lower form may exist."}, "known_errors": ["This sort missed our check against whether acetylacetone etches oxide powders continuously, a little or not at all, which tests only an order. Over 9 cases, the energy of an atom's whole removal from one flat face in r²SCAN+rVV10 put 7 of 20 like pairs (35%) in the measured order, where the mark was 75% and chance gives 50%. So these energies alone don't tell which oxides an acid etches. No other acid was tested. Split afterwards, 4 of 6 pairs of one valence were right, but only 3 of the other 14. The likely reason is that these energies lack the entropy of the gas that is used up, and so favour a metal that takes more ligands.", "A search with twice the effort and another seed led DFT to a form of one of the changed surfaces over 0.1 eV lower in 11 of 46 repeated cases (by up to 1.33 eV). Those repeats were made without any deeper search. On halides, slabs with 1.5 to 2.1 times the atoms changed 12 cases' energies by 0.076 eV on average (2.1% of their mean size), and by at most 0.22. VASP, on the same structures and where it found the same total moments, changed 26 cases' energies by 0.035 eV on average (1.3% of their mean size), and by at most 0.18. A finer k-mesh changed 24 cases' energies by 0.007 eV on average (0.2% of their mean size), and by at most 0.08.", "With two or more ligands on the atom, one search alone can miss a far lower form. ", "Molecules and crystals passed our check of the changes between like cases, against measured or tabulated enthalpies, which include the vibrations that these energies lack. r²SCAN+rVV10's mean errors, with their shares of the enthalpies' mean size, were 0.17 eV (5%) for 19 sublimations of halides, 0.10 eV (9%) for 13 gaseous dimers and adducts, 0.31 eV (33%) for 9 gas reactions that each exchange two to four F for Cl (half of it from InF₃ alone) and 0.33 eV (35%) for 4 reactions that form gaseous acetylacetonates. In the first two groups its values mostly lie above the enthalpies. On r²SCAN+rVV10's structures the four shares were 4, 8, 50 and 52% in HSE06-D3(BJ); 11, 10, 39 and 46% in rev-vdW-DF2; 43, 42, 41 and 53% in RPBE; 4, 5, 35 and 24% in ωB97M-V.", "Energies are electronic ones, extrapolated to no smearing, with no zero-point, thermal or entropy terms and no spin–orbit coupling. They hold for this slab and coverage, and the slab's size wasn't varied for this case.", "These are differences between minima. No barrier was calculated, nor any decomposition of the ligands, and each gas is the one written molecule, though some would condense or form larger ones."], "doubts": ["r²SCAN+rVV10 makes CuO's cell 10% shorter along a and 14% longer along b than measured (Crystallography Open Database, 7212242), and the slab has that lattice."], "values": [{"quantity": "energy to take up the last ligand from its acid", "definition": "[the starting surface] + Hacnac → [the surface with 1 acnac on its Cu atom and 1 H on its O atoms]", "eV": {"r²SCAN+rVV10": -2.09, "HSE06-D3(BJ)": -2.06, "rev-vdW-DF2": -1.33, "RPBE": 0.05}, "agreement": "The 3 methods with dispersion agree on the sign, and span 0.76 eV, or 36% of r²SCAN+rVV10's value. RPBE, without dispersion, has the opposite sign to r²SCAN+rVV10."}], "notes": ["In RPBE and rev-vdW-DF2 a slab has next to no gap where r²SCAN+rVV10 gives it one, so those values are less sure.", "rev-vdW-DF2's values are less sure, since the program warned of the starting surface and the surface with 1 acnac on its Cu atom and 1 H on its O atoms (changed order, unconfirmed state).", "In rev-vdW-DF2 the atoms' moments differ much from r²SCAN+rVV10's in the starting surface and the surface with 1 acnac on its Cu atom and 1 H on its O atoms.", "RPBE's values are less sure, since the program warned of the starting surface and the surface with 1 acnac on its Cu atom and 1 H on its O atoms (changed order, lower energy magnetic state, unconfirmed state).", "In RPBE the atoms' moments differ much from r²SCAN+rVV10's in the starting surface and the surface with 1 acnac on its Cu atom and 1 H on its O atoms."], "states": {"about": "All of these are r²SCAN+rVV10's, unless a key names another method. An atom's number is its place in the cell, and a bonded neighbour is any atom within about 1.3 times the sum of the covalent radii. Atoms' moments are Hirshfeld's. A slab's gap and edges are those of the whole thin slab at its k-points, surface states and underside included, so they aren't the material's own. Those points omit Γ, so they can overstate even the slab's gap, and serve only to compare states. The dipole is the whole cell's, and is positive where its positive end is on top. Numbers differ from state to state. Positions are those of the reacting atom, its ligands and their bonded neighbours, or of the atoms around a vacancy, with the vacuum along +z.", "each": [{"state": "the starting surface", "formula": "Cu₆₄O₆₄", "bonded_neighbours_Å": {"Cu60": "O120 1.81, O112 1.90, O100 1.93"}, "bonds_that_tie_it_to_the_surface_Å": {"Cu60": [1.81, 1.9, 1.93]}, "bader_charges_e": {"Cu60": 0.99}, "moments_muB": {"cell": 0.0, "Cu60": 0.51, "sizes on the other Cu": "0.51 to 0.57"}, "gap_eV": {"r²SCAN+rVV10": 0.4, "HSE06-D3(BJ)": 2.13}, "band_edges_from_the_vacuum_eV": {"r²SCAN+rVV10": {"highest_filled": -5.41, "lowest_empty": -5.01}, "HSE06-D3(BJ)": {"highest_filled": -6.24, "lowest_empty": -4.11}}, "dipole_e_Å": 0.0, "positions_Å": "Cu60 -0.82 9.62 13.59; O100 -0.86 9.41 11.67; O112 -0.52 11.47 13.26; O120 -1.07 7.91 14.11"}, {"state": "the surface with 1 acnac on its Cu atom and 1 H on its O atoms", "formula": "Cu₆₄C₅H₉NO₆₅", "other_starts_relaxed_by_dft_lie_higher_by_eV": [0.01, 0.08, 0.08, 0.1], "bonded_neighbours_Å": {"Cu60": "O112 1.93, O100 1.95, O120 2.01, N135 1.96, Cu62 2.77", "H144": "O120 0.97"}, "bonds_that_tie_it_to_the_surface_Å": {"Cu60": [1.93, 1.95, 2.01]}, "ligands'_bonds_to_metal_atoms_Å": ["acnac: O129–Cu45 1.93, N135–Cu60 1.96"], "rise_from_its_starting_place_Å": 0.2, "bader_charges_e": {"Cu60": 1.11, "O129": -1.21, "N135": -1.24, "sum over the ligands": -0.56}, "moments_muB": {"cell": 0.0, "Cu60": 0.57, "sizes on the other Cu": "0.49 to 0.58"}, "gap_eV": {"r²SCAN+rVV10": 0.35, "HSE06-D3(BJ)": 2.02}, "band_edges_from_the_vacuum_eV": {"r²SCAN+rVV10": {"highest_filled": -4.67, "lowest_empty": -4.31}, "HSE06-D3(BJ)": {"highest_filled": -5.55, "lowest_empty": -3.53}}, "dipole_e_Å": 0.57, "positions_Å": "Cu45 -3.53 9.64 13.67; Cu60 -0.59 9.77 13.79; Cu62 2.16 9.61 13.56; O100 -0.84 9.40 11.89; O112 -0.40 11.60 13.19; O120 -1.02 7.86 14.26; O129 -2.67 9.93 15.37; C130 -2.70 11.03 16.02; C131 -4.03 11.59 16.43; C132 -1.54 11.68 16.44; C133 -0.23 11.16 16.35; C134 0.85 11.87 17.13; N135 0.10 10.13 15.60; H136 -4.27 11.25 17.44; H137 -4.82 11.22 15.77; H138 -4.03 12.68 16.43; H139 -1.66 12.58 17.03; H140 1.15 12.77 16.57; H141 0.49 12.19 18.11; H142 1.73 11.24 17.25; H143 1.06 9.83 15.75; H144 -1.12 8.01 15.22"}, {"state": "Hacnac", "formula": "C₅H₉NO", "bonded_neighbours_Å": {"H1": "N8 1.02"}, "bader_charges_e": {"H1": 0.51, "O2": -1.21, "N8": -1.28}}]}, "run_times": ["r²SCAN+rVV10 relaxation in our DFT code, with the learned potential PET-MAD choosing the steps, 6 runs (128 to 144 atoms): 198 to 768 s each on 32 vCPUs (AMD EPYC, Intel Xeon).", "r²SCAN+rVV10 single point in our DFT code, with a search for lower electronic states, 6 runs (128 to 144 atoms): 433 to 1,344 s each on 32 vCPUs (AMD EPYC, Intel Xeon).", "search for low forms with the learned potential PET-MAD and D3(BJ), 4 runs (129 to 144 atoms): 1,378 to 3,510 s each on 16 vCPUs (AMD EPYC, Intel Xeon).", "search for low forms with the learned potential PET-MAD and D3(BJ) (128 atoms): 2,122 s on 32 vCPUs (AMD EPYC).", "rev-vdW-DF2 single point in our DFT code, with a search for lower electronic states, 2 runs (128 to 144 atoms): 1,757 to 2,898 s each on 32 vCPUs (AMD EPYC).", "RPBE single point in our DFT code, with a search for lower electronic states, 2 runs (128 to 144 atoms): 2,203 to 3,496 s each on 32 vCPUs (AMD EPYC).", "HSE06-D3(BJ) single point in our DFT code, with a search for lower electronic states, 2 runs (128 to 144 atoms): 51 s each on one H100.", "anneals by molecular dynamics, and relaxations with a learned potential, and not DFT (144 atoms): 57 s on one shared H100.", "search for a molecule's low forms with the learned potential OrbMol-v2 (16 atoms): 68 s on 8 vCPUs (Intel Xeon).", "r²SCAN+rVV10 relaxation of a molecule in our DFT code, with the learned potential OrbMol-v2 choosing the steps (16 atoms): 30 s on 16 vCPUs (AMD EPYC).", "r²SCAN+rVV10 single point of a molecule in our DFT code, with a search for lower electronic states (16 atoms): 53 s on 8 vCPUs (AMD EPYC).", "rev-vdW-DF2 single point of a molecule in our DFT code, with a search for lower electronic states (16 atoms): 33 s on 8 vCPUs (AMD EPYC).", "RPBE single point of a molecule in our DFT code, with a search for lower electronic states (16 atoms): 18 s on 8 vCPUs (AMD EPYC).", "HSE06-D3(BJ) single point of a molecule in our DFT code, with a search for lower electronic states (16 atoms): 19 s on one H200.", "ωB97M-V single point of a molecule in our DFT code, with a search for lower electronic states (16 atoms): 20 s on one H200."]}